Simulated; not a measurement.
{"formula": "Ba3Sn9Bi2", "space_group": "Immm", "property": "relaxed structure and formation energy", "method": {"name": "r²SCAN", "program": "dft", "known_error": "On alloys and other crystals with few anions or none in our tests, it missed measured formation enthalpies by 0.05 eV per atom and volumes by 1.5% on average. Its competing phases and elements may have used any of our builds. Put on one zero, their energies agreed within 0.13 meV per atom in nine of ten, but about one magnetic run in fifty ended in another state."}, "notes": ["The hull is built from a list of measured and predicted phases of these elements, in the same method. Most of those were relaxed by a learned potential and then loosely by DFT, which in a few left the potential's cell as it was.", "Without spin–orbit coupling, which lowers free atoms of Tl, Pb, Bi and Po, the cohesive energy is too high.", "The states at the Fermi level are averaged over about 0.1 eV.", "A label such as Ba1 counts that element's sites, in the structure's order.", "The formation energy is relative to bcc Ba, grey Sn and rhombohedral Bi.", "Our list of phases has no other structure of this formula, so none was compared.", "r²SCAN puts grey tin, the reference for Sn, about 0.1 eV per atom too far below white tin, the metal (against the real difference in Mehl et al., arXiv:2010.07168). So a metal's formation energy can be about 0.1 eV too high for each Sn atom, as our fit to measured intermetallics also finds, with a wide scatter. That changes its energy above the hull only where elemental Sn is a competing phase."], "values": {"formation_energy_eV_per_atom": -0.344, "energy_above_hull_meV_per_atom": 128, "cohesive_energy_eV_per_atom": 3.2, "band_gap_eV": 0.0, "states_at_fermi_level_per_eV_per_atom": 0.44, "unenhanced_sommerfeld_coefficient_mJ_per_K2_per_mol_of_atoms": 1.04, "density_g_per_cm3": 6.86, "volume_Å3_per_atom": 32.83, "magnetic_order": "none", "formation_energy_with_spin_orbit_eV_per_atom": -0.344, "band_gap_with_spin_orbit_eV": 0.0, "states_at_fermi_level_with_spin_orbit_per_eV_per_atom": 0.44, "dimensions_of_bonding": 3, "is_polar": false, "nearest_neighbours_Å": {"Sn–Sn": 2.96, "Sn–Bi": 3.25, "Ba–Sn": 3.64}, "neighbours": {"Ba1": "12 Sn (4 at 3.64 and 8 at 4.21 Å) and 4 Bi at 3.88 Å", "Ba2": "14 Sn at 3.67 to 4.16 Å and 2 Bi at 3.99 Å", "Sn1": "4 Sn at 3.32 Å, 4 Bi at 3.53 Å and 4 Ba at 4.16 Å", "Sn2": "4 Sn (2 at 3.02, 1 at 3.28 and 1 at 3.32 Å), 2 Bi at 3.50 Å and 4 Ba (1 at 3.64, 2 at 3.67 and 1 at 4.02 Å)", "Sn3": "4 Sn (1 at 2.96, 2 at 3.02 and 1 at 3.28 Å), 1 Bi at 3.25 Å and 5 Ba (1 at 3.74, 2 at 3.75 and 2 at 4.21 Å)", "Bi": "8 Sn (2 at 3.25, 4 at 3.50 and 2 at 3.53 Å) and 4 Ba (2 at 3.88 and 2 at 3.99 Å)"}, "lowest_mixture_of_other_formulas": [{"formula": "Sn", "share_of_atoms": 0.405}, {"formula": "BaSn2", "space_group": "P-3m1", "share_of_atoms": 0.357, "formation_energy_eV_per_atom": -0.696, "structure_is_from": "the Materials Project"}, {"formula": "Ba2Bi3", "space_group": "Immm", "share_of_atoms": 0.238, "formation_energy_eV_per_atom": -0.936, "structure_is_from": "the Materials Project"}], "energy_above_that_mixture_meV_per_atom": 128}, "structure": {"cell": {"a": 5.255, "b": 10.416, "c": 16.793}, "sites": [["Ba", "2a", 0, 0, 0], ["Ba", "4i", 0, 0, 0.3081], ["Sn", "2d", 0.5, 0, 0.5], ["Sn", "8l", 0, 0.271, 0.1373], ["Sn", "8l", 0, 0.358, 0.3248], ["Bi", "4h", 0, 0.2262, 0.5]], "relaxed_in": "r²SCAN", "before_relaxation": {"source": "a calculated one from the Alexandria database", "space_group": "Immm", "cell": {"a": 5.327, "b": 10.653, "c": 16.493}, "sites": [["Ba", "2a", 0, 0, 0], ["Ba", "4i", 0, 0, 0.3083], ["Sn", "2d", 0.5, 0, 0.5], ["Sn", "8l", 0, 0.2727, 0.1366], ["Sn", "8l", 0, 0.3582, 0.3241], ["Bi", "4h", 0, 0.2228, 0.5]]}}, "notes_on_the_results": {"notes": ["DFT reaches this structure both by itself and after a learned potential has taken the relaxation's first steps. No distortion of lower symmetry was looked for, except any that an order of spins or orbitals brings, so the crystal may be unstable against one.", "The values with spin–orbit coupling rest on a further run, with no atom moved. All the others leave it out. The coupling's change in the states at the Fermi level is only rough, above all near a band's edge, since its tetrahedra aren't corrected for the bands' curvature.", "No lower state came from starting with parallel or opposed spins."]}, "run_times": {"relaxation_and_ground_state": ["The learned potential PET-MAD, first guess at the structure, which DFT may not use (14 atoms): 16 s on 4 vCPUs (AMD EPYC).", "r²SCAN single point, 3 runs (14 atoms): from 19 s (96 k-points, light settings) to 30 s (24 k-points, spin-polarised) on 4 vCPUs, summing to 70 s.", "r²SCAN single point, 7 runs (spin-polarised, light settings): from 14 s (14 atoms, 96 k-points) to 24 s (28 atoms, 48 k-points) on 16 vCPUs, summing to 2.1 min.", "r²SCAN relaxation, 5 runs (14 atoms): from 8 s (45 k-points, 3 steps) to 21 s (96 k-points, 7 steps) on 16 vCPUs, summing to 79 s.", "r²SCAN single point with band energies (14 atoms, 128 k-points, bands at 116 k-points): 28 s on 16 vCPUs (AMD EPYC).", "r²SCAN single point with density of states (14 atoms, 60 k-points, 480-point k-mesh for the density of states): 20 s on 16 vCPUs (Intel Xeon).", "r²SCAN+SOC single point with density of states (14 atoms, 60 k-points, 480-point k-mesh for the density of states): 55 s on 16 vCPUs (AMD EPYC).", "Together these used 88 vCPU-minutes."]}}